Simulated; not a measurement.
{"formula": "ZrSnS3", "space_group": "Pnma", "property": "relaxed structure and ground state", "method": {"name": "rev-vdW-DF2", "program": "VASP 6.6.1", "in_general": "The crystal is relaxed with density functional theory in VASP, a plane-wave PAW code, using rev-vdW-DF2, a nonlocal van der Waals functional, with spin. DFT starts from a learned potential's guess (PET-MAD or PET-OMat) where that lies near the starting structure, and from the starting structure too where the guess goes far. A few collinear magnetic orders are tried wherever a moment survives, and the relaxation keeps the starting symmetry unless such an order lowers it. All this is at 0 K, for perfectly ordered crystals, without zero-point energy, spin–orbit coupling or a Hubbard U. VASP gives the energies, forces and stresses, and our own optimiser moves the atoms and the cell, with the stress corrected for the finite cutoff."}, "values": {"volume_Å3_per_atom": 23.78, "density_g_per_cm3": 4.28, "formation_energy_eV_per_atom": -1.213, "band_gap_eV": 0.9, "least_direct_gap_eV": 0.9, "magnetic_order": "none"}, "structure": {"cell": {"a": 9.251, "b": 3.73, "c": 13.782}, "sites": [["Zr", "4c", 0.1632, 0.25, 0.0477], ["Sn", "4c", 0.0395, 0.25, 0.6707], ["S", "4c", 0.0103, 0.25, 0.8915], ["S", "4c", 0.1691, 0.25, 0.4895], ["S", "4c", 0.2717, 0.25, 0.217]], "relaxed_in": "rev-vdW-DF2", "starting_structure": "a measured one from the Crystallography Open Database", "before_relaxation": {"space_group": "Pnma", "cell": {"a": 9.188, "b": 3.717, "c": 13.839}, "sites": [["Zr", "4c", 0.1638, 0.25, 0.0495], ["Sn", "4c", 0.0367, 0.25, 0.6715], ["S", "4c", 0.0123, 0.25, 0.8924], ["S", "4c", 0.1682, 0.25, 0.4918], ["S", "4c", 0.2742, 0.25, 0.2166]]}}, "measured": ["Measured at 295 K: a = 9.188 Å, b = 3.717 Å and c = 13.839 Å (Meetsma et al., Acta Crystallographica C, 1993; COD 2001131). The relaxed volume is 0.6% larger. In the measured cell, the relaxed fractional coordinates put every atom within 0.04 Å of its measured place."], "notes_on_the_results": {"notes": ["Relaxed ZrSnS₃: space group Pnma, 20 atoms in the primitive cell, 23.78 Å³ per atom, 4.28 g/cm³", "Neighbours: Zr has 6 S at 2.54 to 2.60 Å [ZrS₆ octahedron, angles 86 to 94°]. Sn has 4 S (2 at 2.63, 1 at 2.77 and 1 at 3.05 Å) [SnS₄, all to one side, with angles of 79, 86, 90 and 159°; 2 more S at 3.48 Å]. S1 has 3 Zr (1 at 2.58 and 2 at 2.60 Å) and 1 Sn at 3.05 Å. S2 has 2 Zr at 2.55 Å and 1 Sn at 2.77 Å. S3 has 1 Zr at 2.54 Å and 2 Sn at 2.63 Å. The shortest Zr–Zr distance is 3.73 Å, Sn–Sn 3.73 Å and Zr–Sn 3.73 Å.", "The strongest bonds, judged by their lengths, form chains, and the shortest contact between those is Sn–S at 3.05 Å.", "DFT ends in this structure both from the starting structure and from a learned potential's guess.", "Formation energy: −1.213 eV per atom, from hcp Zr (space group P6_3/mmc), grey Sn (space group Fd-3m) and orthorhombic S₈ (space group Fddd).", "Magnetism: no moments survive from a start with parallel spins.", "Band gap (rev-vdW-DF2): 0.90 eV, direct, at a point near k = (0.17, 0, 0). The conduction bands are as low at Γ, to within 0.01 eV. Here k is in the reciprocal axes of the conventional cell."]}, "run_times": {"this_calculation": ["VASP, rev-vdW-DF2 single point, 4 runs (20 atoms): from 94 s to 2.7 min (both of those: 12 k-points, spin-polarised, light settings) on 32 vCPUs (AMD EPYC), summing to 9.2 min.", "The learned potential PET-OMat, finite-difference Hessian to precondition DFT's relaxation, 4 runs (20 atoms): 9 to 10 s each on 4 vCPUs (AMD EPYC), summing to 37 s.", "VASP, rev-vdW-DF2 relaxation, 4 runs (20 atoms): from 3.7 min (12 k-points, 3 steps) to 6.0 min (48 k-points, 3 steps) on 32 vCPUs, summing to 19 min.", "VASP, rev-vdW-DF2 single point with band energies (20 atoms, 48 k-points, bands at 86 k-points): 8.6 min on 32 vCPUs (AMD EPYC).", "Together these used 20 vCPU-hours."]}}